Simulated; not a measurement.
{"formula": "Ba2InGaS5", "space_group": "Cmc2_1", "property": "band gap under pressure", "method": {"name": "r²SCAN+rVV10, from cells of slightly less and more volume with the shape and atoms relaxed, at 0 K", "program": "dft", "known_error": "In our tests of r²SCAN on nine mostly stiff crystals without moments, the gap's dE/d ln V was on average 1.0 eV from the measured one and its dE/dP 7 meV per GPa, though a soft crystal's error per GPa can be many times that."}, "notes": ["The remaining notes are on the crystal's structure and ground state.", "The gap in r²SCAN+rVV10 is typically 20 to 30% too narrow, by our tests."], "caution": "Some of these results are doubtful; see the notes after them.", "structure": {"cell": {"a": 3.963, "b": 18.193, "c": 12.611}, "sites": [["Ba", "4a", 0, 0.1166, 0], ["Ba", "4a", 0, 0.1289, 0.3721], ["In", "4a", 0, 0.215, 0.659], ["Ga", "4a", 0, 0.4383, 0.2477], ["S", "4a", 0, 0.052, 0.6467], ["S", "4a", 0, 0.2899, 0.0249], ["S", "4a", 0, 0.3157, 0.3016], ["S", "4a", 0, 0.3512, 0.6839], ["S", "4a", 0, 0.4989, 0.4009]], "relaxed_in": "r²SCAN+rVV10", "starting_structure": "a calculated one from the Alexandria database"}, "values": {"gap_slope_with_pressure_meV_per_GPa": -1.5, "gap_slope_with_log_volume_eV": 0.07, "least_direct_gap_slope_with_log_volume_eV": -0.35, "hydrostatic_bulk_modulus_GPa": 48.0}, "ground_state": {"method": "r²SCAN+rVV10", "program": "dft", "energy_above_hull_meV_per_atom": 29, "band_gap_eV": 2.01, "magnetic_order": "none"}, "notes_on_the_results": {"notes": ["With 2% less and more volume (steps of 0.02 in ln V), and the shape and atoms relaxed, the pressure changes by +1.00 and −0.91 GPa, which is a bulk modulus of 48.0 GPa. Each 1% of volume changes a by 0.23%, b by 0.41% and c by 0.36%.", "The r²SCAN+rVV10 gap changes by 0 meV when squeezed and by +3 meV when stretched, so dE/d ln V is 0.07 eV and dE/dP is −1.5 meV per GPa. The two sides differ, so that slope is rough.", "The least direct gap changes by +8 meV when squeezed and by −6 meV when stretched, so its dE/d ln V is −0.35 eV and its dE/dP is 7.2 meV per GPa.", "A slope of under 1 eV in the volume is within the method's error, so even its sign is unsure."]}, "run_times": {"this_property": ["r²SCAN+rVV10 relaxation in a fixed cell, 8 runs (18 atoms, 80 k-points): from 26 s (4 steps) to 40 s (7 steps) on 16 vCPUs, summing to 4.3 min.", "r²SCAN+rVV10 single point with band energies, 3 runs (18 atoms, bands at 54 k-points): from 15 s (20 k-points) to 17 s (24 k-points) on 16 vCPUs (AMD EPYC), summing to 48 s.", "Together these used 81 vCPU-minutes."]}}